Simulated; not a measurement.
{"film": "densified amorphous SiO₂", "guest": "Mo", "method": "Plane-wave PAW DFT in our DFT code, at Γ, in fixed periodic cells with one added atom of the guest. Many starts were proposed by a learned potential, and r²SCAN found every structure here, with a cutoff of 330 eV, coarse grids and a held total spin. Energies are single points at those structures, with a free spin and the program's search for lower electronic states, in r²SCAN, r²SCAN+rVV10 and PBEsol at 570 eV, and in HSE06 and DD-PBE0 at 510 eV. (The cutoffs are smooth, and the program's warnings quote their upper ends, 10% higher.) Another method may prefer another site, spin or path than r²SCAN's. DD-PBE0 is PBE0 with 1/ε∞ of exact exchange, here 0.43. A full shell with a wide gap was tested for a magnetic state only in r²SCAN. There is no spin–orbit coupling, and no thermal or zero-point term. A cell's highest filled and lowest empty Kohn–Sham levels are given where they lie at the guest, shifted for its images, which can put them outside the gap.", "cells": "The film is modelled by 5 periodic cells, with no surface, which were chosen from 12 for a low energy and a wide gap. Each was built from chosen groups, with no dangling bond, by Wooten, Winer and Weaire's bond switching on our own rough springs, at a chosen 2.7 g/cm³, so its chemistry is assumed, and a deposited film has more defects. The learned potential PET-MAD-S 1.6 then relaxed each, with or without a brief anneal, and kept whichever of 40 or more local disturbances lowered it, and r²SCAN+rVV10 relaxed it to zero stress. This record uses 2 of them.", "check_against_measurements": "We found no measured energy of solution or charge level to check these against. Ten ions' bonds in silica, two silicate glasses and As₂Se₃ were a mean of 3.7% from those in X-ray absorption, and mostly too long, which missed our mark of 3%. The measured ions have compensating charges nearby, which these lack, and six are in a glass of another composition.", "known_errors": "Cells scatter by a median 0.14 eV, and in 10 trials another seed's first search moved the stablest energy by a mean of 0.15 eV (each about 6% of a typical one), and at worst by 0.65 eV. In cells four times as large, 9 energies at charge +1 moved by a mean of 0.02 eV (about 1%), 16 at +2 by 0.10 eV (2%), and 10 at higher charges by 0.25 eV (5%), and at worst by 0.53 eV. About a tenth of charged sites have a potential that is centred away from the guest, and can be further off. VASP's r²SCAN, at the same structures, differed from 21 energies of solution by a mean of 0.04 eV (1.5%). A search twice as hard found a site over 0.1 eV lower for 16 of 81 charges, and ended that much higher for 3. Real films have rarer and deeper sites, and other defects, than a few small cells do, and their density may differ.", "film_alone": {"atoms_in_a_cell": {"Si": 40, "O": 80}, "density_g_per_cm3": 2.57, "r²SCAN_permittivity_at_Γ_as_a_median_of_three_cells": {"static": 4.32, "optical": 2.33}, "gap_at_Γ_eV": {"r²SCAN": 6.37, "r²SCAN+rVV10": 6.26, "PBEsol": 5.62, "HSE06": 7.54, "DD-PBE0": 10.23}}, "definitions": "An energy of solution is that of moving one atom from its own crystal (bcc Mo, relaxed in each semilocal method on a dense mesh), or from the vacuum, to the lowest site found in a cell. Any electrons go to or from the middle of that method's gap. A real contact sets another Fermi level, and each eV higher adds the charge × 1 eV, so a negative energy needn't mean that the metal dissolves. A charge is the whole cell's, and needn't be the guest's oxidation state. Its images are corrected by Kumagai and Oba's scheme. Charges from 0 to +3 were tried. A learned potential relaxed over 100 starts in a cell, in its voids and its bonds, and at each charge r²SCAN relaxed the lowest few and some others. In cell 2 r²SCAN also started from low sites found there for Tl. The guest replaces no atom, so a slow reaction with the film could end lower. A charge has values only if r²SCAN leaves no loose electron, hole or spin in the film in at least half of the cells, though the film's own bonds may take up or give a pair of electrons. A level under 0 or over the gap lies in a band. Two of the film's atoms count as bonded up to 0.33 Å over their covalent radii's sum, unless both are Si, Ge, B or P and they share two or more N, O or C neighbours. A bond is listed as broken or made only if their distance also changes by over 0.5 Å, and a metal's contacts with metals, Si or Ge aren't listed.", "stablest_charge_at_mid-gap": {"r²SCAN": "+1", "r²SCAN+rVV10": "+1", "PBEsol": "+1", "HSE06": "+1", "DD-PBE0": "+2"}, "its_mean_energy_of_solution_eV": {"from_its_crystal": {"r²SCAN": 4.14, "r²SCAN+rVV10": 4.05, "PBEsol": 5.12}, "from_the_free_atom": {"r²SCAN": -1.48, "r²SCAN+rVV10": -1.94, "PBEsol": -2.0, "HSE06": -1.44, "DD-PBE0": -1.75}}, "references'_moments_μB": {"the_free_atom": 6.0}, "mean_charge_levels_over_the_valence_edge_eV": {"r²SCAN": {"+3/+2": 1.28, "+2/+1": 2.69, "+1/0": 3.62}, "r²SCAN+rVV10": {"+3/+2": 1.3, "+2/+1": 2.7, "+1/0": 3.61}, "PBEsol": {"+3/+2": 1.25, "+2/+1": 2.42, "+1/0": 3.13}, "HSE06": {"+3/+2": 2.02, "+2/+1": 3.59, "+1/0": 4.5}, "DD-PBE0": {"+3/+2": 3.41, "+2/+1": 5.22, "+1/0": 6.18}}, "methods_agree_on": {"the_stablest_charge": false, "the_sign_from_its_crystal": true, "the_sign_from_the_free_atom": true}, "by_charge": {"0": {"mean_from_its_crystal_eV": {"r²SCAN": 4.57, "r²SCAN+rVV10": 4.52, "PBEsol": 5.43}, "mean_from_the_free_atom_eV": {"r²SCAN": -1.04, "r²SCAN+rVV10": -1.46, "PBEsol": -1.68, "HSE06": -0.71, "DD-PBE0": -0.58}, "r²SCAN_lowest_sites": {"cell 1": {"from_its_crystal_eV": 4.41, "film's_bonds_changed": {"broken": {"Si–O": 1}}, "neighbours_Å": "O 1.98, O 2.30, O 2.46, Si 2.50", "guest's_Bader_charge_e": 1.11, "cell's_moment_μB": 4.0, "guest's_Hirshfeld_moment_μB": 3.36, "highest_filled_level": {"over_the_film's_valence_edge_eV": 3.53, "share_on_the_guest": 0.75}, "lowest_empty_level": {"over_the_film's_valence_edge_eV": 5.9, "share_on_the_guest": 0.66}, "atoms_within_3.6_Å_of_the_guest_xyz": "O -0.08 0.67 -1.86; O -2.11 0.85 0.35; O -0.90 -0.24 2.28; Si 2.42 -0.57 0.26; O 1.32 2.30 0.95; Si -2.43 0.04 1.74; Si 1.09 0.39 -2.90; O -1.02 -2.94 0.45; O -0.79 3.12 -0.32; Si -2.22 2.46 -0.03; O 2.99 0.35 1.56; O 2.54 -2.13 0.74; O 1.62 -1.16 -2.80; O 1.32 -1.11 3.12; Si 0.73 3.51 0.04"}, "cell 2": {"from_its_crystal_eV": 4.73, "film's_bonds_changed": {"broken": {"Si–O": 1}}, "neighbours_Å": "O 2.00, Si 2.44, O 2.45, O 2.71", "guest's_Bader_charge_e": 0.98, "cell's_moment_μB": 4.0, "guest's_Hirshfeld_moment_μB": 3.44, "highest_filled_level": {"over_the_film's_valence_edge_eV": 3.29, "share_on_the_guest": 0.76}, "lowest_empty_level": {"over_the_film's_valence_edge_eV": 5.94, "share_on_the_guest": 0.62}, "atoms_within_3.6_Å_of_the_guest_xyz": "O 0.23 0.47 1.93; Si -1.14 2.13 -0.38; O 2.10 -1.16 0.46; O -1.36 -0.33 -2.33; O -1.66 -2.32 -0.55; O 0.23 -2.38 2.05; Si -0.99 0.54 2.95; Si -2.40 -1.44 -1.68; Si 1.78 -2.06 1.83; O -0.22 2.87 -1.58; O -2.11 -0.61 2.57; O -2.79 1.93 -0.64; O -1.07 3.31 0.76"}}}, "+1": {"mean_from_its_crystal_eV": {"r²SCAN": 4.14, "r²SCAN+rVV10": 4.05, "PBEsol": 5.12}, "mean_from_the_free_atom_eV": {"r²SCAN": -1.48, "r²SCAN+rVV10": -1.94, "PBEsol": -2.0, "HSE06": -1.44, "DD-PBE0": -1.64}, "r²SCAN_lowest_sites": {"cell 1": {"from_its_crystal_eV": 4.16, "charge_correction_in_that_eV": 0.39, "film's_bonds_changed": {"broken": {"Si–O": 1}}, "neighbours_Å": "O 1.90, O 2.16, O 2.33, O 2.46, Si 2.48", "guest's_Bader_charge_e": 1.48, "cell's_moment_μB": 3.0, "guest's_Hirshfeld_moment_μB": 2.5, "highest_filled_level": {"over_the_film's_valence_edge_eV": 1.47, "share_on_the_guest": 0.67}, "lowest_empty_level": {"over_the_film's_valence_edge_eV": 3.49, "share_on_the_guest": 0.68}, "atoms_within_3.6_Å_of_the_guest_xyz": "O -0.19 0.19 -1.88; O 1.00 1.76 0.78; O -2.26 0.52 0.24; O -1.04 -0.52 2.17; Si 2.30 -0.92 0.16; O -1.01 2.73 -0.49; Si -2.59 -0.28 1.64; Si 0.50 3.12 -0.10; Si 0.95 -0.03 -3.02; O 2.83 -0.01 1.48; Si -2.47 2.13 -0.15; Si 2.44 1.53 1.67; O -1.17 -3.18 0.29; O 2.26 -2.48 0.58; O 1.15 -1.44 3.00"}, "cell 2": {"from_its_crystal_eV": 4.11, "charge_correction_in_that_eV": 0.39, "film's_bonds_changed": "none", "neighbours_Å": "O 2.27, O 2.36", "guest's_Bader_charge_e": 0.91, "cell's_moment_μB": 5.0, "guest's_Hirshfeld_moment_μB": 4.48, "highest_filled_level": {"over_the_film's_valence_edge_eV": 2.34, "share_on_the_guest": 0.77}, "lowest_empty_level": {"over_the_film's_valence_edge_eV": 4.99, "share_on_the_guest": 0.37}, "atoms_within_3.6_Å_of_the_guest_xyz": "O 1.54 -0.28 1.65; O -1.98 0.19 -1.27; O -0.38 2.79 0.38; O -2.26 -1.81 0.54; Si -3.03 -0.92 -0.56; O -0.97 1.58 2.73; Si -1.51 2.60 1.55; Si 1.11 -1.20 3.02; O 0.98 -2.04 -2.69; Si 3.22 -0.08 1.50; O -0.45 -1.52 3.21; O -0.34 -3.49 -0.80"}}}, "+2": {"mean_from_its_crystal_eV": {"r²SCAN": 4.63, "r²SCAN+rVV10": 4.48, "PBEsol": 5.5}, "mean_from_the_free_atom_eV": {"r²SCAN": -0.98, "r²SCAN+rVV10": -1.51, "PBEsol": -1.61, "HSE06": -1.26, "DD-PBE0": -1.75}, "r²SCAN_lowest_sites": {"cell 1": {"from_its_crystal_eV": 4.8, "charge_correction_in_that_eV": 1.51, "film's_bonds_changed": "none", "neighbours_Å": "O 2.16, O 2.20, O 2.23, O 2.42, O 2.79", "guest's_Bader_charge_e": 1.51, "cell's_moment_μB": 4.0, "guest's_Hirshfeld_moment_μB": 3.47, "highest_filled_level": {"over_the_film's_valence_edge_eV": 0.44, "share_on_the_guest": 0.78}, "lowest_empty_level": {"over_the_film's_valence_edge_eV": 3.04, "share_on_the_guest": 0.7}, "atoms_within_3.6_Å_of_the_guest_xyz": "O 1.17 -1.81 -0.23; O -1.80 -1.25 -0.16; O -1.54 1.50 -0.61; O 1.88 1.37 0.65; O 0.43 1.57 -2.26; O -0.38 -1.85 -2.23; Si -0.56 2.57 -1.43; Si -2.84 -0.78 1.12; O -2.07 -0.11 2.38; O 2.49 -0.93 1.77; Si -1.93 -1.86 -1.75; O 0.17 0.79 3.11; Si 0.83 -2.72 -1.61; O 0.32 3.26 -0.28; O -0.32 -1.90 2.71; Si 2.32 -2.27 0.89; Si 3.17 0.45 1.21; Si 1.46 3.01 0.83; Si -0.80 -0.48 3.35"}, "cell 2": {"from_its_crystal_eV": 4.47, "charge_correction_in_that_eV": 1.37, "film's_bonds_changed": {"broken": {"Si–O": 2}, "made": {"Si–O": 2}}, "neighbours_Å": "O 2.04, O 2.25, O 2.28, O 2.36, O 2.62, O 2.79", "guest's_Bader_charge_e": 1.48, "cell's_moment_μB": 4.0, "guest's_Hirshfeld_moment_μB": 3.42, "highest_filled_level": {"over_the_film's_valence_edge_eV": 1.72, "share_on_the_guest": 0.77}, "lowest_empty_level": {"over_the_film's_valence_edge_eV": 4.33, "share_on_the_guest": 0.52}, "atoms_within_3.6_Å_of_the_guest_xyz": "O 1.54 -0.81 -1.07; O 0.68 -1.61 1.42; O -0.62 1.22 -1.82; O -1.82 0.65 1.35; O 1.73 0.60 1.87; O -1.88 -1.09 -1.75; O 1.94 1.66 -1.45; O -0.26 -2.93 -0.71; Si 2.65 0.17 -1.62; Si 1.88 -0.95 2.33; Si -1.82 0.32 -2.56; Si 0.28 -3.11 0.80; Si 0.69 2.11 -2.34; Si -1.84 2.26 1.86; Si -1.17 -2.57 -2.01; O -1.35 3.15 0.62; Si -2.86 -0.53 1.94"}}}, "+3": {"mean_from_its_crystal_eV": {"r²SCAN": 6.54, "r²SCAN+rVV10": 6.31, "PBEsol": 7.07}, "mean_from_the_free_atom_eV": {"r²SCAN": 0.92, "r²SCAN+rVV10": 0.33, "PBEsol": -0.05, "HSE06": 0.5, "DD-PBE0": -0.05}, "r²SCAN_lowest_sites": {"cell 1": {"from_its_crystal_eV": 7.08, "charge_correction_in_that_eV": 3.34, "film's_bonds_changed": "none", "neighbours_Å": "O 2.08, O 2.20, O 2.20, O 2.22, O 2.31, O 2.45, O 2.71", "guest's_Bader_charge_e": 2.0, "cell's_moment_μB": 3.0, "guest's_Hirshfeld_moment_μB": 2.56, "highest_filled_level": {"over_the_film's_valence_edge_eV": -1.66, "share_on_the_guest": 0.66}, "lowest_empty_level": {"over_the_film's_valence_edge_eV": 0.82, "share_on_the_guest": 0.7}, "atoms_within_3.6_Å_of_the_guest_xyz": "O -0.99 -0.28 -1.81; O 1.46 0.94 1.35; O -0.35 -2.17 0.09; O -1.91 0.43 1.03; O 2.20 -0.56 -0.43; O -0.76 2.33 0.07; O 0.96 1.35 -2.14; Si 2.72 -0.18 1.13; Si -1.66 2.07 1.43; Si -0.10 0.52 -3.05; O -0.56 1.98 2.63; Si -1.10 -2.82 1.51; O 1.33 -2.46 -1.91; Si -2.68 -0.69 -1.98; Si 0.02 -3.15 -1.32; Si 1.06 2.10 2.57; O 2.46 -1.42 2.09; Si 2.73 -1.88 -1.39; Si -3.08 -0.57 1.77"}, "cell 2": {"from_its_crystal_eV": 5.99, "charge_correction_in_that_eV": 3.12, "film's_bonds_changed": {"broken": {"Si–O": 2}, "made": {"Si–O": 2}}, "neighbours_Å": "O 1.97, O 2.16, O 2.24, O 2.26, O 2.36, O 2.38", "guest's_Bader_charge_e": 1.97, "cell's_moment_μB": 3.0, "guest's_Hirshfeld_moment_μB": 2.55, "highest_filled_level": {"over_the_film's_valence_edge_eV": -0.66, "share_on_the_guest": 0.63}, "lowest_empty_level": {"over_the_film's_valence_edge_eV": 1.55, "share_on_the_guest": 0.7}, "atoms_within_3.6_Å_of_the_guest_xyz": "O 1.49 -0.72 -1.07; O 0.58 -1.57 1.37; O -1.49 -0.87 -1.42; O -0.57 1.39 -1.68; O -1.81 0.68 1.35; O 1.54 0.63 1.70; O 1.97 1.74 -1.38; Si -1.74 0.47 -2.43; Si 1.77 -0.90 2.32; O -0.20 -2.99 -0.67; Si 2.65 0.25 -1.64; Si 0.27 -3.14 0.86; Si 0.74 2.27 -2.27; Si -1.12 -2.50 -1.89; Si -2.87 -0.51 1.96; Si -1.90 2.30 1.87; O -1.36 3.20 0.66"}}}}, "doubts": ["Some of these results are doubtful; see the notes after them."], "notes_on_the_results": {"doubts": ["At charge +1, the cells' sites rank quite differently in PBEsol than in r²SCAN, so the mean there is probably too high, and its levels unsure."]}, "run_times": ["the guest's starting places, by geometry alone, 2 runs: 14 to 15 s each on 4 vCPUs (AMD EPYC).", "relaxations with a learned potential, and not DFT, 16 runs (121 atoms): 5 to 22 s each on one shared H100.", "relaxations at each charge, in r²SCAN at the searches' cutoff, in our DFT code, 2 runs (121 atoms): 2,994 to 6,415 s each on 16 vCPUs (Intel Xeon).", "single points in r²SCAN, then r²SCAN+rVV10, then PBEsol, with the search for lower states, in our DFT code, 10 runs (120 to 121 atoms): 51 to 650 s each on 8 vCPUs (AMD EPYC, Intel Xeon).", "single points in HSE06, then DD-PBE0, with the search for lower states, in our DFT code, 2 runs (120 atoms): 13 to 21 s each on one H200.", "relaxations of the film with the guest taken out, in r²SCAN at the searches' cutoff, in our DFT code, 2 runs (120 atoms): 209 to 418 s each on 4 vCPUs (AMD EPYC 9755, Intel Xeon).", "single points in HSE06, then DD-PBE0, with the search for lower states, in our DFT code, 6 runs (121 atoms): 29 to 45 s each on one H100.", "single points in HSE06, then DD-PBE0, with the search for lower states, in our DFT code, 2 runs (121 atoms): 1,188 to 1,330 s each on 16 vCPUs (AMD EPYC 9755).", "relaxations at each charge, in r²SCAN at the searches' cutoff, in our DFT code, 4 runs (121 atoms): 287 to 454 s each on 4 vCPUs (AMD EPYC 9755).", "single points in r²SCAN, with the search for lower states, in our DFT code (120 atoms): 169 s on 8 vCPUs (Intel Xeon).", "the free atom in r²SCAN, in our DFT code (1 atoms): 24 s on 8 vCPUs (AMD EPYC).", "the free atom in r²SCAN+rVV10, in our DFT code (1 atoms): 32 s on 8 vCPUs (AMD EPYC).", "the free atom in PBEsol, in our DFT code (1 atoms): 15 s on 8 vCPUs (AMD EPYC).", "the free atom in HSE06, in our DFT code (1 atoms): 23 s on 8 vCPUs (AMD EPYC).", "the free atom in DD-PBE0, in our DFT code (1 atoms): 47 s on 8 vCPUs (AMD EPYC).", "the guest's own crystal, relaxed in r²SCAN, in our DFT code (1 atoms): 11 s on 8 vCPUs (AMD EPYC).", "the guest's own crystal, relaxed in r²SCAN+rVV10, in our DFT code (1 atoms): 14 s on 8 vCPUs (AMD EPYC).", "the guest's own crystal, relaxed in PBEsol, in our DFT code (1 atoms): 8 s on 8 vCPUs (AMD EPYC)."]}